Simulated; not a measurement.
{"material": "P-6m2 WC(10-10) on Pm-3m MgAg(100)", "family": "joints between two conductors", "design": {"substrate": "MgAg", "film": "WC", "fit": 1}, "method": "One abrupt interface between two stoichiometric slabs in vacuum, at 0 K, with the film strained to the substrate. Indices are on the axes of each space group's standard setting. Each crystal was relaxed beforehand in r²SCAN+rVV10 in VASP. The learned potential PET-MAD ranked its faces and endings, and with D3 chose the arrangement, and but for magnetic metals and some other magnets set the film's thinning and inner displacements and each slab's far face, which DFT holds as they are. r²SCAN+rVV10 in our DFT code (PAW, 480 eV, dipole correction) relaxed up to 6 Å on each side of the interface, and the same atoms of each slab alone, for up to three pairs of endings. The values are those of the pair with the highest work of separation less the cost of its two cuts, which is the potential's less what the bare slabs gain in DFT.", "check_against_measurements": {"summary": "The works were compared with published values for 30 pairs. The 6 pairs of solid elements, whose values rest on estimated surface energies, were 0.27 J/m² off (root mean square), but the 24 of a metal on a carbide, nitride or boride, mostly measured as liquid drops and then raised by 28% (the median by which the solid metals' calculated surface energies exceed their liquids' measured surface tensions), were 1.3 J/m² too high on average, and their differences hardly beat predicting none (1.15 against 1.26 J/m²). The work functions of 41 faces, nearly all of elements, were 0.31 eV off, and 0.11 eV too low on average. Works between other compounds, and the distance, are unchecked. About a fifth of the library was added after this comparison: most of its magnets, ordered alloys and semimetals, every crystal of over 24 atoms, and those with Pr, Nd or a noble gas.", "properties": {"work of separation": {"bar": "missed, with an error in a change of 1.18 J/m², against a bar of 0.45 and 1.44 for predicting no change", "least_change_taken_as_resolved": "1.45 J/m²"}, "contact potential": {"bar": "missed, with an error in a change of 0.41 eV, against a bar of 0.30 and 0.82 for predicting no change", "least_change_taken_as_resolved": "0.45 eV"}}}, "warnings": ["Nothing tests how far the two crystals would react in time, or whether this interface could be grown. Other faces, endings or oxygen contents can give very different values."], "substrate": {"formula": "MgAg", "space_group": "Pm-3m", "lattice_lengths_A": [3.286, 3.286, 3.286], "face": "(100)", "cells_in_the_ending": 1, "outer_planes_before_relaxing": "Mg, Ag at 1.6 Å", "on_the_relaxed_bare_face": "each element's outermost atom lies at a depth of 0.0 Å for Mg and 1.6 Å for Ag", "bare_work_function_eV": 3.48}, "film": {"formula": "WC", "space_group": "P-6m2", "lattice_lengths_A": [2.905, 2.905, 2.833], "face": "(10-10)", "cells_in_the_ending": 1, "outer_planes_before_relaxing": "C, W at 0.8 Å, C at 2.5 Å", "on_the_relaxed_bare_face": "each element's outermost atom lies at a depth of 0.0 Å for C and 0.6 Å for W", "note": "The lattice lengths are the unstrained crystal's, and the bare levels the strained film's.", "bare_work_function_eV": 5.39}, "fit": "5 cells of WC(10-10) on 4 of MgAg(100), with [2-423] along [010], in 43.2 Å² and 82 atoms; the film is strained by +3.7% and +1.2% in the plane and −1.5% along its normal", "values": {"work_of_separation_J_per_m2": 2.55, "shortest_distance_across_A": 2.17, "contact_potential_eV": 1.91}, "standard_errors": {}, "definitions": {"work_of_separation_J_per_m2": "The energy to part the interface into two relaxed slabs, with the film still strained.", "shortest_distance_across_A": "The shortest distance between an atom of the substrate and one of the film.", "contact_potential_eV": "The film's work function less the substrate's, on the bare faces that join."}, "search": ["the learned potential PET-MAD, with D3's dispersion, relaxed 32 placings of 2 pairs of endings, and has a work of separation of 2.85 J/m² for this one", "MgAg ends, before relaxing and in one cell of its face, in Mg, Ag at 1.6 Å", "WC ends, before relaxing and in one cell of its face, in C, W at 0.8 Å, C at 2.5 Å"], "other_endings": ["in the same DFT with MgAg ending in Ag, Mg at 1.6 Å, which ranks 0.21 J/m² behind: contact potential +1.15 eV and work of separation 2.33 J/m², with a bare work function of 4.24 eV for MgAg and C–Ag nearest across (its joined cell's furthest atom, of Ag, moved 0.33 Å)"], "bonding": "shortest distance across 2.17 Å (C–Mg, the film's atom first); contacts within 1.17 times their covalent radii and 0.7 Å of both atoms' shortest: C–Mg 13.9 per nm² at 2.17–2.43 Å, W–Mg 4.6 per nm² at 2.80–2.81 Å", "structure": {"cell_A": [[6.572, 0.0, 0.0], [0.0, 6.572, 0.0], [0.0, 0.0, 38.4]], "symbols": "Ag Mg Ag Mg Ag Mg Ag Mg Ag Mg Ag Mg Ag Mg Ag Mg Ag Mg Ag Mg Ag Mg Ag Mg Ag Mg Ag Mg Ag Mg Ag Mg W C W C W C W C W C W C W C W C W C W C W C W C W C W C W C W C W C W C W C W C W C W C W C W C W C", "substrate_atoms": 32, "positions_from_the_learned_potential_A": [[1.64, 1.64, 7.27], [6.57, 6.57, 8.81], [1.64, 1.64, 10.48], [0.0, 0.0, 12.09], [1.64, 1.64, 13.74], [0.02, 0.01, 15.34], [1.67, 1.67, 16.9], [0.17, 0.11, 18.68], [1.64, 4.93, 7.27], [6.57, 3.28, 8.81], [1.64, 4.93, 10.48], [0.0, 3.29, 12.09], [1.64, 4.93, 13.74], [6.56, 3.27, 15.35], [1.59, 4.89, 16.95], [6.4, 3.18, 18.68], [4.93, 1.64, 7.27], [3.28, 6.57, 8.81], [4.93, 1.64, 10.48], [3.29, 0.0, 12.09], [4.93, 1.64, 13.74], [3.27, 6.55, 15.35], [4.9, 1.6, 16.91], [3.27, 6.52, 18.6], [4.93, 4.93, 7.27], [3.28, 3.28, 8.81], [4.93, 4.93, 10.48], [3.29, 3.29, 12.09], [4.93, 4.93, 13.74], [3.3, 3.31, 15.35], [4.99, 4.97, 16.94], [3.3, 3.31, 18.59], [4.61, 2.3, 31.13], [2.64, 2.96, 30.46], [3.3, 1.65, 28.75], [3.95, 3.62, 27.91], [4.61, 2.3, 26.26], [2.64, 2.96, 25.44], [3.3, 1.65, 23.78], [3.96, 3.62, 22.96], [4.61, 2.3, 21.27], [2.63, 2.96, 20.61], [1.98, 0.99, 31.13], [0.01, 1.65, 30.46], [0.67, 0.33, 28.75], [1.32, 2.3, 27.91], [1.98, 0.99, 26.26], [0.01, 1.65, 25.44], [0.67, 0.33, 23.78], [1.33, 2.3, 22.97], [1.99, 0.99, 21.27], [0.02, 1.64, 20.52], [5.92, 6.25, 31.13], [3.95, 0.33, 30.46], [4.61, 5.59, 28.75], [5.27, 0.99, 27.91], [5.92, 6.25, 26.26], [3.96, 0.33, 25.44], [4.61, 5.59, 23.78], [5.27, 0.99, 22.97], [5.91, 6.24, 21.31], [3.97, 0.33, 20.61], [3.29, 4.93, 31.13], [1.32, 5.59, 30.46], [1.98, 4.28, 28.75], [2.64, 6.25, 27.91], [3.3, 4.93, 26.26], [1.33, 5.59, 25.44], [1.99, 4.28, 23.78], [2.64, 6.25, 22.96], [3.3, 4.93, 21.28], [1.32, 5.6, 20.55], [0.66, 3.62, 31.13], [5.26, 4.28, 30.46], [5.92, 2.96, 28.75], [0.01, 4.93, 27.91], [0.67, 3.62, 26.26], [5.27, 4.28, 25.44], [5.93, 2.96, 23.78], [0.01, 4.93, 22.97], [0.69, 3.62, 21.31], [5.28, 4.26, 20.55]], "relaxed_positions_A": [[1.64, 1.64, 7.27], [6.57, 6.57, 8.81], [1.64, 1.64, 10.48], [0.0, 0.0, 12.09], [1.64, 1.64, 13.74], [0.01, 0.0, 15.37], [1.68, 1.68, 16.93], [0.23, 0.12, 18.73], [1.64, 4.93, 7.27], [6.57, 3.28, 8.81], [1.64, 4.93, 10.48], [0.0, 3.29, 12.09], [1.64, 4.93, 13.74], [6.56, 3.28, 15.37], [1.59, 4.88, 16.98], [6.35, 3.17, 18.73], [4.93, 1.64, 7.27], [3.28, 6.57, 8.81], [4.93, 1.64, 10.48], [3.29, 0.0, 12.09], [4.93, 1.64, 13.74], [3.27, 6.54, 15.37], [4.89, 1.61, 16.93], [3.33, 6.54, 18.63], [4.93, 4.93, 7.27], [3.28, 3.28, 8.81], [4.93, 4.93, 10.48], [3.29, 3.29, 12.09], [4.93, 4.93, 13.74], [3.3, 3.31, 15.37], [4.98, 4.98, 16.98], [3.24, 3.31, 18.63], [4.61, 2.3, 31.19], [2.64, 2.96, 30.52], [3.3, 1.65, 28.81], [3.95, 3.62, 27.97], [4.61, 2.3, 26.32], [2.64, 2.96, 25.5], [3.3, 1.65, 23.83], [3.96, 3.62, 23.01], [4.61, 2.3, 21.34], [2.64, 2.97, 20.69], [1.98, 0.99, 31.19], [0.01, 1.65, 30.52], [0.67, 0.33, 28.81], [1.33, 2.3, 27.97], [1.98, 0.99, 26.32], [0.01, 1.65, 25.5], [0.67, 0.33, 23.83], [1.32, 2.3, 23.01], [1.99, 0.99, 21.34], [0.01, 1.65, 20.57], [5.92, 6.24, 31.19], [3.95, 0.33, 30.52], [4.61, 5.59, 28.81], [5.27, 0.99, 27.97], [5.93, 6.25, 26.32], [3.96, 0.33, 25.5], [4.61, 5.59, 23.83], [5.27, 0.99, 23.01], [5.91, 6.24, 21.35], [3.96, 0.32, 20.69], [3.29, 4.93, 31.19], [1.32, 5.59, 30.52], [1.98, 4.28, 28.81], [2.64, 6.25, 27.97], [3.3, 4.93, 26.32], [1.33, 5.59, 25.5], [1.99, 4.27, 23.83], [2.64, 6.25, 23.01], [3.3, 4.93, 21.34], [1.31, 5.62, 20.63], [0.67, 3.62, 31.19], [5.26, 4.27, 30.52], [5.92, 2.96, 28.81], [0.01, 4.93, 27.97], [0.67, 3.62, 26.32], [5.27, 4.27, 25.5], [5.93, 2.96, 23.83], [0.01, 4.93, 23.02], [0.68, 3.62, 21.35], [5.29, 4.24, 20.63]], "largest_force_eV_per_A": 0.024}, "run_times": ["structure search with the learned potential PET-MAD and D3 (82 atoms): 97 s on 16 vCPUs (AMD EPYC).", "r²SCAN+rVV10 relaxation of a slab in our DFT code, 5 runs (32 to 82 atoms): 34 to 380 s each on 16 vCPUs (AMD EPYC, Intel Xeon).", "r²SCAN+rVV10 single point of a slab in our DFT code, 5 runs (32 to 82 atoms): 22 to 233 s each on 16 vCPUs (AMD EPYC, Intel Xeon)."]}